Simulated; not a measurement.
{"formula": "LaYAu", "space_group": "Amm2", "property": "orbital make-up of the electronic states", "method": {"name": "r²SCAN, with Löwdin's projections of the states", "program": "our DFT code", "known_error": "In our tests on 61 crystals, our DFT code and VASP agreed within 0.05 eV on a centre and 1 point on a share nine times in ten, but another choice of orbitals often changes a share by 10 to 60% of itself, and typically moves a centre by 0.1 eV, or by 0.3 for an early metal's d and 0.7 for a metal's p."}, "notes": ["Our DFT code projects the states on free atoms' orbitals, made orthogonal by Löwdin's method, and our own script averages over energy, so counts and shares are approximate.", "A shell's centre is the mean energy of the middle 80% of its filled states, over all its element's atoms, and its marks are the means around their 10% and 90% points. Its count includes its share of the bonds, so a formally empty shell has one too.", "Energies are from the Fermi level, and states are counted down to −12 eV, or −17 for La 5d and Y 4d. A shell may have gaps between its marks, so its centre is a mean and needn't be a level. Weight in a distant band can pull a mark far out, and the centre too.", "Densities of states are of both spins, and are converged to about 5%, except beside narrow peaks and in dips. Those at the Fermi level are averaged over about 0.1 eV, so beside a steep edge they take in its tail.", "The rest of the states lies in shells that aren't named, such as most elements' outer s, or in no orbital, as between the atoms. Most metals' empty p shells aren't projected on, so their neighbours' counts and shares take in part of that weight.", "The d shells of La and Y are wide enough to take in part of the neighbours' states, so their weight in the filled states and at the Fermi level can be too high.", "The f shell of La is empty in the free atom, so its count is mixed in from other states, and its weight in the filled states and at the Fermi level depends much on the projection.", "These states are calculated without spin–orbit coupling, which would split Au 5d."], "values": {"filled_shells": {"La 5d": {"electrons_per_atom": 2.3, "centre_eV": -1.49, "lower_mark_eV": -4.9, "upper_mark_eV": -0.2}, "La 4f": {"electrons_per_atom": 0.1, "centre_eV": -1.51, "lower_mark_eV": -5.0, "upper_mark_eV": -0.1}, "Y 4d": {"electrons_per_atom": 2.0, "centre_eV": -1.57, "lower_mark_eV": -5.0, "upper_mark_eV": -0.2}, "Au 5d": {"electrons_per_atom": 9.5, "centre_eV": -5.02, "lower_mark_eV": -5.3, "upper_mark_eV": -4.8}}, "states_at_the_fermi_level_per_eV_per_atom": 0.78, "mean_states_per_eV_per_atom_in_ranges_from_the_fermi_level": {"−1.5 to 0 eV": 0.84, "−0.3 to 0 eV": 0.96, "0 to 0.3 eV": 0.7, "0 to 1.5 eV": 1.18}, "shares_at_the_fermi_level_percent": {"La 5d": 36, "Y 4d": 35, "La 4f": 4, "Au 5d": 2, "the rest": 23}, "states_at_the_fermi_level_per_eV_per_atom_of_its_element": {"La 5d": 0.84, "La 4f": 0.1, "Y 4d": 0.81, "Au 5d": 0.056}}, "structure": {"cell": {"a": 5.043, "b": 12.23, "c": 8.462}, "sites": [["La", "2a", 0, 0, 0], ["La", "4d", 0, 0.194, 0.4012], ["Y", "2b", 0.5, 0, 0.3154], ["Y", "4e", 0.5, 0.1387, 0.7099], ["Au", "2a", 0, 0, 0.6297], ["Au", "4e", 0.5, 0.1587, 0.0546]], "relaxed_in": "r²SCAN", "starting_structure": "a calculated one from the Alexandria database"}, "ground_state": {"method": "r²SCAN", "program": "our DFT code", "energy_above_hull_meV_per_atom": 46, "magnetic_order": "none"}, "notes_on_the_results": {"notes": ["Within 1.5 eV of the Fermi level the density of states, per eV and atom and averaged over about 0.1 eV, is highest (1.80) at +1.00 eV. Within 1.5 eV of the Fermi level it is lowest (0.40) at −1.15 eV."]}, "run_times": {"this_property": ["Our DFT code, r²SCAN single point with density of states (9 atoms, 175 k-points, 1,300-point k-mesh for the density of states): 31 s on 16 vCPUs (AMD EPYC)."]}}